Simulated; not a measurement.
{"formula": "WMoSe2S2", "space_group": "P-3m1", "property": "band gap under pressure", "method": {"name": "r²SCAN+rVV10, from cells of slightly less and more volume with the shape and atoms relaxed, at 0 K", "program": "dft", "known_error": "In our tests of r²SCAN on nine mostly stiff crystals without moments, the gap's dE/d ln V was on average 1.0 eV from the measured one and its dE/dP 7 meV per GPa, though a soft crystal's error per GPa can be many times that."}, "notes": ["Its molecules, chains or layers are only weakly bound to one another, so the modulus, and any slope per GPa, is rough.", "The slopes leave out spin–orbit coupling, which can change them."], "caution": "The crystal's structure or ground state is in some doubt; see the notes after the results.", "values": {"gap_slope_with_pressure_meV_per_GPa": -25.4, "gap_slope_with_log_volume_eV": 1.02, "least_direct_gap_slope_with_log_volume_eV": -1.15, "hydrostatic_bulk_modulus_GPa": 40.2}, "structure": {"cell": {"a": 3.232, "c": 25.626}, "sites": [["W", "2d", "1/3", "2/3", 0.1209], ["Mo", "2d", "1/3", "2/3", 0.6291], ["Se", "2d", "1/3", "2/3", 0.3052], ["Se", "2d", "1/3", "2/3", 0.4366], ["S", "2d", "1/3", "2/3", 0.8189], ["S", "2d", "1/3", "2/3", 0.9393]], "relaxed_in": "r²SCAN+rVV10", "starting_structure": "a calculated one from the Alexandria database"}, "ground_state": {"method": "r²SCAN+rVV10", "program": "dft", "energy_above_hull_meV_per_atom": 13, "band_gap_eV": 0.9, "band_gap_with_spin_orbit_eV": 0.86, "magnetic_order": "none"}, "notes_on_the_results": {"notes": ["With 2% less and more volume (steps of 0.02 in ln V), and the shape and atoms relaxed, the pressure changes by +0.91 and −0.70 GPa, which is a bulk modulus of 40.2 GPa. Each 1% of volume changes a by 0.11% and c by 0.78%.", "The r²SCAN+rVV10 gap changes by −24 meV when squeezed and by +16 meV when stretched, so dE/d ln V is 1.02 eV and dE/dP is −25.4 meV per GPa.", "The least direct gap changes by +22 meV when squeezed and by −24 meV when stretched, so its dE/d ln V is −1.15 eV and its dE/dP is 28.7 meV per GPa.", "The remaining notes are on the crystal's structure and ground state.", "The crystal's relaxation began in space group P3m1 with 12 atoms in the primitive cell, and ended within 0.03 Å of the higher symmetry of space group P-3m1.", "At its size, the gap in r²SCAN+rVV10 is typically 20 to 40% too narrow, by our tests, and can be under half the real one."]}, "run_times": {"this_property": ["r²SCAN+rVV10 relaxation in a fixed cell, 5 runs (12 atoms, 225 k-points): from 12 s (2 steps) to 16 s (4 steps) on 16 vCPUs (AMD EPYC), summing to 67 s.", "r²SCAN+rVV10 single point with band energies, 3 runs (12 atoms, 144 k-points, bands at 27 k-points): 13 s each on 4 vCPUs (AMD EPYC), summing to 39 s.", "Together these used 20 vCPU-minutes."]}}